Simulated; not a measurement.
{"formula": "CoAg3Zn4", "space_group": "P4/mmm", "property": "electric field gradients and quadrupole couplings", "method": {"name": "r²SCAN", "program": "dft", "known_error": "In our tests on 74 crystals, none a known magnet or with a U, 83 quadrupole couplings lay typically 10% from the measured ones, but small ones can be far off, and in four salts with nearly degenerate d orbitals Fe's Mössbauer splittings were mostly 1.6 to 3 times too large."}, "notes": ["The gradients are for atoms at rest. Vzz is the tensor's principal value of largest size. A coupling is the size of eQVzz/h, for the isotope's tabulated quadrupole moment Q (Stone, IAEA, INDC(NDS)-0833, 2021). A site's number counts its element's sites in the structure's order.", "The gradients are those of the magnetic state, whose order, uneven filling of the orbitals or slight distortion can give a site a gradient or an asymmetry that the structure's symmetry forbids. Where it makes a site's atoms differ, the largest is given. An NQR line leaves out the hyperfine field of that order, which would split it.", "The remaining notes are on the crystal's structure and ground state.", "r²SCAN puts the magnetic metals Cr, Fe and Co too low in energy beside many of their compounds, so one that has been made can seem unstable, most of all where that element is among its competing phases.", "r²SCAN can give a metal moments that are too large, or that the real one lacks, and can choose the wrong order."], "caution": "Some of these results are doubtful; see the notes after them.", "values": {"sites": {"Co": {"Vzz_1e21_V_per_m2": 4.22, "asymmetry": 0.0, "Vzz_axis": "along c", "isotope": "59Co", "quadrupole_coupling_size_MHz": 42.9, "highest_NQR_line_MHz": 9.19}, "Ag1": {"Vzz_1e21_V_per_m2": 3.2, "asymmetry": 0.0}, "Ag2": {"Vzz_1e21_V_per_m2": -0.5, "asymmetry": 0.0}, "Zn1": {"Vzz_1e21_V_per_m2": 1.12, "asymmetry": 0.0, "isotope": "67Zn", "quadrupole_coupling_size_MHz": 3.3, "highest_NQR_line_MHz": 0.991}, "Zn2": {"Vzz_1e21_V_per_m2": null}}}, "structure": {"cell": {"a": 2.977, "c": 13.229}, "sites": [["Co", "1a", 0, 0, 0], ["Ag", "1b", 0, 0, 0.5], ["Ag", "2g", 0, 0, 0.2352], ["Zn", "2h", 0.5, 0.5, 0.1022], ["Zn", "2h", 0.5, 0.5, 0.3677]], "relaxed_in": "r²SCAN", "starting_structure": "a calculated one from the Alexandria database"}, "ground_state": {"method": "r²SCAN", "program": "dft", "energy_above_hull_meV_per_atom": 38, "magnetic_order": "antiferromagnetic"}, "notes_on_the_results": {"notes": ["In 10²¹ V/m², Vzz comes out as −0.27 (asymmetry 0.00) at Zn2. That isn't given as a value, since it changes much with the k-points.", "By Löwdin's projections, Co's d orbitals hold 8.00 electrons, and dxy + dx²−y² − (dxz + dyz)/2 − dz² is +0.06, with z along the axis of Vzz. These counts move charge from anions to cations, so they compare only between sites with like neighbours, and to about 0.03 electron. A positive imbalance makes Vzz more positive, but uneven p orbitals, which aren't counted, often outweigh it.", "At Ag1, Ag2 and Zn1, a coarser mesh of k-points may change the gradient by up to a quarter, or by 0.04 × 10²¹ V/m² where it is small."]}, "run_times": {"this_property": ["r²SCAN single point with electric field gradients, 2 runs (16 atoms, spin-polarised): 28 s (400 k-points) and 35 s (1,125 k-points) on 16 vCPUs (AMD EPYC).", "r²SCAN single point (16 atoms, 400 k-points, spin-polarised): 31 s on 16 vCPUs (AMD EPYC).", "Together these used 25 vCPU-minutes."]}}